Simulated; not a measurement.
{"formula": "RbHg2InTe4", "space_group": "I222", "property": "band gap", "method": {"name": "HSE06, without phonons or spin–orbit coupling, but for the values that name the coupling", "program": "dft", "known_error": "In our tests on 150 semiconductors to which it gave 1 to 4 eV, HSE06 missed the measured gap by 0.3 eV on average, and was up to about 1 eV too narrow in ionic ones."}, "notes": ["The change that spin–orbit coupling makes to the gap is from HSE06 made self-consistent with it.", "In our tests on 16 gaps under 4 eV, HSE06 with the coupling was 0.2 eV narrower than measured on average, and it can be 1 eV narrower in an ionic crystal.", "Coordinates of k are in the reciprocal axes of the conventional cell."], "structure": {"cell": {"a": 7.387, "b": 8.842, "c": 9.214}, "sites": [["Rb", "2a", 0, 0, 0], ["Hg", "4j", 0, 0.5, 0.1746], ["In", "2c", 0, 0, 0.5], ["Te", "8k", 0.2191, 0.1884, 0.3287]], "relaxed_in": "r²SCAN+rVV10", "starting_structure": "a calculated one from the Alexandria database"}, "values": {"band_gap_eV": 1.94, "gap_type": "indirect", "valence_top_at": "zone-boundary point k = (0, 0, 1)", "conduction_bottom_at": "Γ", "least_direct_gap_eV": 2.01, "least_direct_gap_at": "Γ", "band_gap_with_spin_orbit_eV": 1.76, "gap_type_with_spin_orbit": "direct, or nearly so", "least_direct_gap_with_spin_orbit_eV": 1.76}, "ground_state": {"method": "r²SCAN+rVV10", "program": "dft", "energy_above_hull_meV_per_atom": 24, "band_gap_eV": 1.46, "band_gap_with_spin_orbit_eV": 1.35, "magnetic_order": "none"}, "run_times": {"this_property": ["HSE06 single point with band energies, 2 runs (8 atoms): 15 s (16 k-points, bands at 1 k-point) and 37 s (45 k-points, bands at 8 k-points) on 16 vCPUs (Intel Xeon).", "HSE06+SOC single point with band energies (8 atoms, 16 k-points, bands at 1 k-point): 88 s on 16 vCPUs (Intel Xeon).", "Together these used 37 vCPU-minutes."]}}